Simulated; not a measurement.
{"formula": "YCo3Al2", "space_group": "P6/mmm", "property": "Bader charges", "method": {"name": "r²SCAN, with Bader's analysis of the density", "program": "our DFT code", "known_error": "In our tests on over 100 crystals, our DFT code's and VASP's mean charges of an element differed by 0.01 e in the median, and by about 0.3 e at most, in perchlorates, where our DFT code's match a calculation with all the electrons."}, "notes": ["Sites are numbered by element in the order of the structure's list, and are given only where an element's atoms differ by 0.05 e or more.", "A Bader charge is not an oxidation state: in a salt it's usually smaller, and in an alloy it also counts how the atoms share the space.", "Our own script averages the atoms' charges, and gives any maximum of the density on a bond between two like atoms of a non-metal or metalloid to those atoms.", "Electrons between the atoms, as in an electride, count as an atom's unless the density has a maximum there.", "The remaining notes are on the crystal's structure and ground state.", "r²SCAN puts the magnetic metals Cr, Fe and Co too low in energy beside many of their compounds, so one that has been made can seem unstable, most of all where that element is among its competing phases.", "r²SCAN can give a metal moments that are too large, or that the real one lacks, and can choose the wrong order."], "values": {"mean_charges_e": {"Y": 1.65, "Co": -1.44, "Al": 1.34}, "charges_of_unlike_sites_e": {"Y1": 1.61, "Y2": 1.67, "Co1": -0.76, "Co2": -1.78}, "mean_basin_volumes_Å3": {"Y": 14.8, "Co": 18.7, "Al": 9.2}}, "structure": {"cell": {"a": 8.797, "c": 3.998}, "sites": [["Y", "1a", 0, 0, 0], ["Y", "2d", "1/3", "2/3", 0.5], ["Co", "3f", 0.5, 0, 0], ["Co", "6l", 0.1861, 0.3722, 0], ["Al", "6k", 0.3089, 0, 0.5]], "relaxed_in": "r²SCAN", "starting_structure": "a guess, made by putting other elements into another crystal's structure, and relaxing or resizing it with learned potentials"}, "ground_state": {"method": "r²SCAN", "program": "our DFT code", "energy_above_hull_meV_per_atom": 50, "magnetic_order": "antiferromagnetic"}, "run_times": {"this_property": ["Our DFT code, r²SCAN single point with Bader charges (36 atoms, 252 k-points, spin-polarised): 2.8 min on 16 vCPUs (Intel Xeon)."]}}